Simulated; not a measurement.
{"material": "Er₃Si₅ on AlGaSb₂(001)", "family": "semiconductors under one contact", "design": {"semiconductor": "AlGaSb2", "face": "(001)", "contact": "Er3Si5"}, "name": "Er₃Si₅ on AlGaSb₂(001)", "semiconductor": "AlGaSb2", "semiconductor_face": "(001)", "contact": "Er3Si5", "contact_structure": "AlB₂ type with ordered vacancies", "contact_space_group": "P-62m", "spin": "none, so any magnetic order is left out", "terminating_element": null, "segregated_element": null, "method": "Periodic cells of alternating semiconductor and contact, each with two interfaces and its own orientation of the contact, which takes the strain. The learned potential PET-MAD chose each cell's endings and arrangement. Our DFT code then relaxed all but the semiconductor's middle in r²SCAN (PAW, 480 eV). A barrier joins r²SCAN's Fermi level to the bulk's HSE06 band edges through the electrostatic potential in that middle, with spin–orbit coupling in the valence edge. It and the interface energy are means of the cell's two interfaces. The interface energy is against the bulk semiconductor and the strained contact, whose strain energy is the learned potential's, at the chemical potentials given, which are in the middle of any range that is left free, and against the pure element for any added atoms. That with no reservoir has each cell at the potentials that favour it least, of those that the two crystals allow with the difference between the two mixed elements held as given. A relaxation has settled once its forces are under 0.12 eV/Å and the next step promises under 0.03 eV, or once they are under 0.35 eV/Å and two steps have gained under 0.03 eV.", "check_against_measurements": {"summary": "The calculated electron barriers were compared with 84 published values, for cleanly laid metals and a few silicides on 16 semiconductors, and their difference between two semiconductors under one contact was 0.42 eV off (root mean square), or 0.38 eV without two partly finished cases. Diamond, SiC, GaN and ZnO were then set aside, as their barriers had been 0.6 to 1.2 eV off in separate checks of changing the contact, and on the other eleven it was 0.30 eV off, against 0.58 eV for predicting none, with barriers that were 0.16 eV too low on average, and nearly 0.4 eV on ZnS, ZnTe and CdTe. The difference between two contacts on one III–V crystal was worse than predicting none, and so was that between two nitrides or other such compounds on Si or Ge. On Ge, counting a later comparison, six of the seven contacts that were calculated under 0.35 eV measure 0.49 to 0.60. The ordered alloys, InAs, GaSb, AlSb, AlP, BP, BAs, BeTe, CdSe, the polar faces of CdS, compound contacts on any of these but Si and Ge, hole barriers, interface energies and the effect of changing the face are unchecked.", "properties": {"electron barrier": {"bar": "missed, with an error in a change of 0.42 eV, against a bar of 0.40 and 1.50 for predicting no change, once two partly finished cases are counted", "least_change_taken_as_resolved": "0.45 eV"}}, "failed": {"a barrier's change between two contacts on one III–V crystal": "an error in a change of 0.22 eV, against a bar of 0.40 and 0.17 for predicting no change", "a barrier's change between two nitrides or other such compounds on Si or Ge": "an error in a change of 0.36 eV, against a bar of 0.40 and 0.26 for predicting no change"}}, "known_limit": "Where our DFT code holds a lanthanide's 4f shell in the core, it uses pslibrary's PAW files with an added f projector. That projector was set by agreement with VASP, so a repeat in VASP isn't wholly independent.", "notes": ["the 4f electrons of Er are held in the core, as for a trivalent atom", "every interface is clean and at 0 K; the search lets the outer 3 to 4 Å of each crystal mix, which for a reactive metal can take up most or all of the contact, as that may be only 11 Å thick", "the search is short and can miss the lowest arrangement, and the barriers have no image lowering or band bending", "the k-mesh is shifted to leave out the zone's centre, so states at a band's very edge aren't sampled; a negative barrier means that the Fermi level lies in the band, and its size is rough", "VASP supplied the band edges' small steps from the k-mesh to the true extrema, and the spin–orbit shift", "the learned potential was given Y in place of Er", "the two mixed elements' chemical potentials differ as the energies of formation of AlSb and GaSb do, or as nearly as the contact allows", "AlGaSb₂ is an ordered crystal, which stands for the alloy with equal parts", "a parent compound's calculated gap is 0.2 to 0.4 eV too narrow, so this crystal's is probably narrower than the real alloy's"], "caution": "Some of these results are doubtful; see the notes after them.", "electron_barrier_eV": 0.37, "hole_barrier_eV": 0.48, "hse06_band_gap_eV": 0.85, "interface_energy_J_per_m2": 0.36, "interface_energy_with_no_reservoir_J_per_m2": 1.0, "values_are": "means over the cells", "cells_without_a_result": 0, "barrier_standard_error_eV": 0.12, "barrier_standard_error_is": "from the difference between a cell's two interfaces", "chemical_potentials_against_the_elements_eV": {"Al": -0.3, "Ga": -0.23, "Sb": -0.23, "Er": -0.93, "Si": -0.56}, "cells": [{"contact_face": "(10-10)", "contact_strains_percent": [5.9, 0.2], "area_angstrom2": 114.0, "formula": "Al24Er39Ga24Sb54Si55", "electron_barrier_eV": 0.42, "hole_barrier_eV": 0.43, "interface_energy_J_per_m2": 0.64, "rough_electron_barriers_at_the_semiconductors_upper_and_lower_faces_from_the_field_in_its_middle_eV": [0.55, 0.29], "k_mesh": [4, 2, 1], "largest_force_eV_per_angstrom": 0.051, "relaxation_settled": true, "thickest_mixed_layer_angstrom": 2.0, "contact_atoms": 94, "contact_atoms_over_3.6_angstrom_from_the_semiconductors": 68, "structure_from_the_learned_potential": {"lattice_angstrom": [[8.716, 0.0, 0.0], [0.0, 13.075, 0.0], [-0.331, 2.83, 43.655]], "species": ["Si", "Si", "Si", "Si", "Er", "Si", "Er", "Si", "Si", "Si", "Er", "Er", "Si", "Si", "Si", "Si", "Si", "Er", "Er", "Er", "Er", "Sb", "Sb", "Er", "Sb", "Sb", "Sb", "Sb", "Al", "Al", "Al", "Al", "Al", "Al", "Sb", "Sb", "Sb", "Sb", "Sb", "Sb", "Ga", "Ga", "Ga", "Ga", "Ga", "Ga", "Sb", "Sb", "Sb", "Sb", "Sb", "Sb", "Al", "Al", "Al", "Al", "Al", "Al", "Sb", "Sb", "Sb", "Sb", "Sb", "Sb", "Ga", "Ga", "Ga", "Ga", "Ga", "Ga", "Sb", "Sb", "Sb", "Sb", "Sb", "Sb", "Al", "Al", "Al", "Al", "Al", "Al", "Sb", "Sb", "Sb", "Sb", "Sb", "Sb", "Ga", "Ga", "Ga", "Ga", "Ga", "Ga", "Sb", "Sb", "Sb", "Sb", "Sb", "Sb", "Al", "Al", "Al", "Al", "Al", "Al", "Sb", "Sb", "Sb", "Sb", "Sb", "Sb", "Ga", "Ga", "Ga", "Ga", "Ga", "Ga", "Sb", "Sb", "Sb", "Er", "Sb", "Er", "Sb", "Sb", "Er", "Er", "Er", "Er", "Si", "Si", "Si", "Si", "Si", "Si", "Si", "Si", "Si", "Si", "Er", "Er", "Er", "Er", "Er", "Er", "Er", "Er", "Si", "Si", "Si", "Si", "Si", "Si", "Si", "Si", "Er", "Er", "Er", "Er", "Si", "Si", "Si", "Si", "Si", "Si", "Si", "Si", "Si", "Si", "Si", "Si", "Er", "Er", "Er", "Er", "Er", "Er", "Er", "Er", "Si", "Si", "Si", "Si", "Si", "Si", "Si", "Si", "Er", "Er", "Er", "Er", "Si", "Si", "Si", "Si"], "cartesian_positions_angstrom": [[6.529, 7.333, -17.771], [2.153, 0.725, -17.774], [2.17, 7.322, -17.744], [6.515, 0.741, -17.787], [4.297, 1.973, -16.128], [2.189, 4.214, -16.012], [8.73, 1.943, -16.088], [6.524, 3.919, -15.745], [2.172, 10.611, -15.733], [6.52, 10.656, -15.719], [8.667, 8.492, -15.811], [4.378, 8.492, -15.81], [6.54, 6.342, -15.634], [2.15, 6.549, -15.5], [2.172, -0.038, -15.468], [6.511, -0.021, -15.51], [2.126, 2.677, -14.212], [4.304, 5.127, -14.164], [0.042, 4.999, -14.152], [0.01, 11.531, -13.889], [4.341, 11.501, -13.822], [2.186, 8.886, -12.877], [6.529, 8.829, -12.849], [4.374, 2.041, -12.422], [2.1, 13.068, -12.179], [6.543, 4.35, -12.148], [6.636, 13.075, -12.212], [2.176, 4.388, -12.008], [6.502, 6.77, -10.943], [2.194, 6.919, -10.894], [6.532, 10.741, -10.892], [2.204, 10.743, -10.853], [6.739, 2.18, -10.569], [2.024, 2.145, -10.516], [8.699, 6.643, -9.35], [4.358, 6.634, -9.312], [-0.002, 10.801, -9.303], [4.376, 10.81, -9.28], [4.385, 2.15, -9.169], [0.004, 2.172, -8.913], [-0.003, -0.165, -7.652], [8.718, 4.53, -7.671], [8.713, 8.705, -7.685], [4.36, -0.092, -7.707], [4.355, 4.44, -7.733], [4.359, 8.709, -7.668], [6.537, 13.075, -6.152], [6.537, 4.358, -6.152], [6.537, 8.716, -6.152], [2.179, 0.0, -6.152], [2.179, 4.358, -6.152], [2.179, 8.716, -6.152], [6.537, 10.896, -4.608], [6.537, 2.179, -4.608], [6.537, 6.537, -4.608], [2.179, 10.896, -4.608], [2.179, 2.179, -4.608], [2.179, 6.537, -4.608], [0.0, 10.896, -3.064], [8.716, 2.179, -3.064], [8.716, 6.537, -3.064], [4.358, 10.896, -3.064], [4.358, 2.179, -3.064], [4.358, 6.537, -3.064], [0.0, 0.0, -1.532], [8.716, 4.358, -1.532], [8.716, 8.716, -1.532], [4.358, 0.0, -1.532], [4.358, 4.358, -1.532], [4.358, 8.716, -1.532], [6.537, 13.075, 0.0], [6.537, 4.358, 0.0], [6.537, 8.716, 0.0], [2.179, 0.0, 0.0], [2.179, 4.358, 0.0], [2.179, 8.716, 0.0], [6.537, 10.896, 1.544], [6.537, 2.179, 1.544], [6.537, 6.537, 1.544], [2.179, 10.896, 1.544], [2.179, 2.179, 1.544], [2.179, 6.537, 1.544], [0.0, 10.896, 3.088], [8.716, 2.179, 3.088], [8.716, 6.537, 3.088], [4.358, 10.896, 3.088], [4.358, 2.179, 3.088], [4.358, 6.537, 3.088], [0.0, 0.0, 4.62], [8.716, 4.358, 4.62], [8.716, 8.716, 4.62], [4.358, 0.0, 4.62], [4.358, 4.358, 4.62], [4.358, 8.716, 4.62], [6.537, 13.075, 6.152], [6.537, 4.358, 6.152], [6.537, 8.716, 6.152], [2.179, 0.0, 6.152], [2.179, 4.358, 6.152], [2.179, 8.716, 6.152], [6.412, 10.892, 7.692], [6.583, 2.227, 7.69], [6.556, 6.516, 7.708], [2.148, 10.9, 7.689], [2.349, 2.158, 7.662], [2.148, 6.521, 7.726], [4.365, 6.378, 9.242], [8.62, 10.953, 9.173], [4.464, 2.038, 9.265], [0.155, 2.39, 9.122], [-0.022, 6.358, 9.361], [4.257, 11.027, 9.261], [4.148, 8.651, 10.514], [8.494, 8.636, 10.614], [8.126, 0.345, 10.542], [4.355, 4.176, 10.821], [5.724, 0.673, 11.503], [0.412, 4.246, 11.166], [1.78, 0.517, 12.139], [6.246, 9.041, 12.281], [1.938, 8.968, 12.287], [3.991, 11.378, 12.302], [6.653, 3.306, 12.177], [8.442, 11.216, 12.39], [2.682, 4.536, 12.832], [6.211, 12.353, 14.25], [3.945, 1.654, 14.158], [4.035, 7.719, 14.203], [8.404, 1.545, 14.279], [8.356, 7.855, 14.307], [1.838, 12.002, 14.313], [6.28, 5.754, 14.245], [6.226, 3.43, 14.8], [6.186, 9.322, 15.743], [1.864, 9.244, 15.777], [1.814, 2.857, 15.819], [1.82, 6.833, 16.033], [1.842, 0.487, 16.145], [6.179, 6.994, 16.238], [6.18, 1.166, 16.223], [3.989, 11.331, 16.245], [8.415, 11.301, 16.266], [4.045, 4.778, 16.208], [8.317, 4.808, 16.319], [8.38, 7.987, 18.143], [8.383, 1.428, 18.213], [3.988, 7.984, 18.102], [3.988, 1.443, 18.19], [1.835, 10.09, 18.024], [1.829, 3.572, 18.076], [6.183, 10.124, 18.019], [6.181, 3.453, 17.851], [1.835, 12.424, 18.213], [1.832, 5.906, 18.196], [6.185, 12.487, 18.082], [6.173, 5.825, 18.264], [8.356, 11.2, 19.986], [8.361, 4.659, 20.003], [4.019, 11.2, 19.986], [4.005, 4.659, 19.998], [1.834, 9.006, 20.102], [1.828, 2.447, 20.128], [6.183, 8.995, 20.096], [6.182, 2.504, 20.062], [1.833, 13.143, 20.522], [1.834, 6.632, 20.478], [6.19, 13.203, 20.391], [6.19, 6.63, 20.522], [1.833, 10.536, 21.984], [1.829, 3.997, 21.976], [6.19, 10.56, 21.976], [6.185, 3.977, 21.967], [8.352, 1.512, 21.971], [8.369, 8.084, 21.962], [4.019, 1.511, 21.97], [4.006, 8.082, 21.962], [8.374, 11.22, 23.973], [8.356, 4.658, 23.905], [4.006, 11.221, 23.974], [4.016, 4.657, 23.907], [1.832, 0.066, 23.422], [1.83, 6.601, 23.339], [6.191, 0.051, 23.41], [6.19, 6.631, 23.395], [1.83, 2.438, 23.832], [1.83, 8.982, 23.855], [6.184, 2.428, 23.833], [6.193, 9.007, 23.83], [8.367, 1.468, 25.914], [8.338, 8.018, 25.795], [4.003, 1.474, 25.933], [4.056, 8.021, 25.783], [1.828, 12.485, 25.763], [1.825, 5.895, 25.617], [6.184, 12.499, 25.766], [6.192, 5.916, 25.681]]}, "structure_relaxed_in_r2scan": {"lattice_angstrom": [[8.716, 0.0, 0.0], [0.0, 13.075, 0.0], [-0.327, 2.877, 43.441]], "species": ["Si", "Si", "Si", "Si", "Er", "Si", "Er", "Si", "Si", "Si", "Er", "Er", "Si", "Si", "Si", "Si", "Si", "Er", "Er", "Er", "Er", "Sb", "Sb", "Er", "Sb", "Sb", "Sb", "Sb", "Al", "Al", "Al", "Al", "Al", "Al", "Sb", "Sb", "Sb", "Sb", "Sb", "Sb", "Ga", "Ga", "Ga", "Ga", "Ga", "Ga", "Sb", "Sb", "Sb", "Sb", "Sb", "Sb", "Al", "Al", "Al", "Al", "Al", "Al", "Sb", "Sb", "Sb", "Sb", "Sb", "Sb", "Ga", "Ga", "Ga", "Ga", "Ga", "Ga", "Sb", "Sb", "Sb", "Sb", "Sb", "Sb", "Al", "Al", "Al", "Al", "Al", "Al", "Sb", "Sb", "Sb", "Sb", "Sb", "Sb", "Ga", "Ga", "Ga", "Ga", "Ga", "Ga", "Sb", "Sb", "Sb", "Sb", "Sb", "Sb", "Al", "Al", "Al", "Al", "Al", "Al", "Sb", "Sb", "Sb", "Sb", "Sb", "Sb", "Ga", "Ga", "Ga", "Ga", "Ga", "Ga", "Sb", "Sb", "Sb", "Er", "Sb", "Er", "Sb", "Sb", "Er", "Er", "Er", "Er", "Si", "Si", "Si", "Si", "Si", "Si", "Si", "Si", "Si", "Si", "Er", "Er", "Er", "Er", "Er", "Er", "Er", "Er", "Si", "Si", "Si", "Si", "Si", "Si", "Si", "Si", "Er", "Er", "Er", "Er", "Si", "Si", "Si", "Si", "Si", "Si", "Si", "Si", "Si", "Si", "Si", "Si", "Er", "Er", "Er", "Er", "Er", "Er", "Er", "Er", "Si", "Si", "Si", "Si", "Si", "Si", "Si", "Si", "Er", "Er", "Er", "Er", "Si", "Si", "Si", "Si"], "cartesian_positions_angstrom": [[6.517, 7.306, -17.698], [2.139, 0.698, -17.75], [2.157, 7.304, -17.628], [6.497, 0.728, -17.745], [4.256, 1.952, -16.119], [2.187, 4.235, -15.989], [8.749, 1.909, -16.076], [6.511, 3.748, -15.542], [2.165, 10.524, -15.679], [6.51, 10.631, -15.671], [8.602, 8.466, -15.872], [4.428, 8.462, -15.867], [6.53, 6.235, -15.648], [2.132, 6.618, -15.369], [2.163, -0.15, -15.523], [6.497, -0.045, -15.516], [2.106, 2.661, -14.204], [4.278, 5.043, -14.222], [0.051, 4.944, -14.19], [0.002, 11.483, -13.903], [4.326, 11.472, -13.855], [2.179, 8.942, -12.803], [6.519, 8.838, -12.819], [4.375, 2.06, -12.484], [2.116, 13.101, -12.266], [6.533, 4.382, -12.192], [6.61, 13.05, -12.277], [2.175, 4.349, -12.041], [6.499, 6.788, -10.933], [2.194, 6.949, -10.889], [6.522, 10.746, -10.873], [2.202, 10.798, -10.828], [6.741, 2.191, -10.645], [2.069, 2.117, -10.511], [8.7, 6.635, -9.346], [4.356, 6.632, -9.305], [-0.006, 10.838, -9.287], [4.372, 10.84, -9.257], [4.42, 2.166, -9.181], [-0.001, 2.175, -8.96], [-0.006, -0.133, -7.652], [8.718, 4.515, -7.68], [8.719, 8.715, -7.691], [4.367, -0.07, -7.702], [4.358, 4.442, -7.731], [4.355, 8.718, -7.671], [6.537, 13.075, -6.152], [6.537, 4.358, -6.152], [6.537, 8.716, -6.152], [2.179, 0.0, -6.152], [2.179, 4.358, -6.152], [2.179, 8.716, -6.152], [6.537, 10.896, -4.608], [6.537, 2.179, -4.608], [6.537, 6.537, -4.608], [2.179, 10.896, -4.608], [2.179, 2.179, -4.608], [2.179, 6.537, -4.608], [0.0, 10.896, -3.064], [8.716, 2.179, -3.064], [8.716, 6.537, -3.064], [4.358, 10.896, -3.064], [4.358, 2.179, -3.064], [4.358, 6.537, -3.064], [0.0, 0.0, -1.532], [8.716, 4.358, -1.532], [8.716, 8.716, -1.532], [4.358, 0.0, -1.532], [4.358, 4.358, -1.532], [4.358, 8.716, -1.532], [6.537, 13.075, 0.0], [6.537, 4.358, 0.0], [6.537, 8.716, 0.0], [2.179, 0.0, 0.0], [2.179, 4.358, 0.0], [2.179, 8.716, 0.0], [6.537, 10.896, 1.544], [6.537, 2.179, 1.544], [6.537, 6.537, 1.544], [2.179, 10.896, 1.544], [2.179, 2.179, 1.544], [2.179, 6.537, 1.544], [0.0, 10.896, 3.088], [8.716, 2.179, 3.088], [8.716, 6.537, 3.088], [4.358, 10.896, 3.088], [4.358, 2.179, 3.088], [4.358, 6.537, 3.088], [0.0, 0.0, 4.62], [8.716, 4.358, 4.62], [8.716, 8.716, 4.62], [4.358, 0.0, 4.62], [4.358, 4.358, 4.62], [4.358, 8.716, 4.62], [6.537, 13.075, 6.152], [6.537, 4.358, 6.152], [6.537, 8.716, 6.152], [2.179, 0.0, 6.152], [2.179, 4.358, 6.152], [2.179, 8.716, 6.152], [6.418, 10.893, 7.726], [6.569, 2.224, 7.707], [6.568, 6.524, 7.732], [2.161, 10.898, 7.714], [2.326, 2.159, 7.685], [2.146, 6.522, 7.75], [4.368, 6.41, 9.265], [8.639, 10.982, 9.208], [4.451, 2.024, 9.282], [0.132, 2.364, 9.171], [-0.013, 6.365, 9.413], [4.26, 11.075, 9.32], [4.14, 8.683, 10.57], [8.517, 8.687, 10.63], [8.172, 0.304, 10.645], [4.401, 4.193, 10.816], [5.717, 0.631, 11.514], [0.45, 4.211, 11.225], [1.807, 0.492, 12.256], [6.249, 9.031, 12.333], [1.944, 8.982, 12.381], [4.056, 11.378, 12.386], [6.662, 3.229, 12.179], [8.397, 11.198, 12.486], [2.762, 4.53, 12.85], [6.214, 12.395, 14.35], [3.947, 1.67, 14.238], [4.062, 7.737, 14.302], [8.406, 1.515, 14.367], [8.336, 7.902, 14.416], [1.837, 11.799, 14.314], [6.294, 5.801, 14.278], [6.236, 3.482, 14.753], [6.177, 9.352, 15.752], [1.87, 9.155, 15.915], [1.798, 2.781, 15.88], [1.819, 6.736, 15.987], [1.853, 0.391, 16.081], [6.171, 7.022, 16.284], [6.176, 1.366, 16.248], [3.955, 11.29, 16.273], [8.457, 11.24, 16.292], [4.044, 4.769, 16.227], [8.308, 4.804, 16.352], [8.386, 7.962, 18.195], [8.415, 1.418, 18.17], [3.99, 7.951, 18.162], [3.945, 1.427, 18.135], [1.838, 10.079, 18.066], [1.814, 3.591, 18.069], [6.182, 10.135, 18.018], [6.165, 3.46, 17.873], [1.837, 12.408, 18.19], [1.84, 5.907, 18.186], [6.184, 12.504, 18.005], [6.182, 5.818, 18.269], [8.365, 11.19, 19.937], [8.371, 4.637, 19.96], [4.007, 11.185, 19.937], [3.988, 4.628, 19.94], [1.834, 8.992, 20.101], [1.822, 2.429, 20.085], [6.181, 8.983, 20.07], [6.18, 2.486, 20.022], [1.822, 13.123, 20.491], [1.822, 6.638, 20.462], [6.179, 13.185, 20.325], [6.176, 6.619, 20.505], [1.827, 10.539, 21.916], [1.823, 3.965, 21.9], [6.187, 10.582, 21.885], [6.178, 4.008, 21.874], [8.35, 1.507, 21.877], [8.364, 8.096, 21.906], [4.015, 1.51, 21.874], [4.002, 8.094, 21.91], [8.349, 11.212, 23.869], [8.352, 4.659, 23.797], [4.024, 11.214, 23.876], [4.003, 4.662, 23.793], [1.827, 0.024, 23.25], [1.823, 6.581, 23.175], [6.18, 0.069, 23.296], [6.183, 6.635, 23.288], [1.833, 2.394, 23.706], [1.828, 8.968, 23.762], [6.187, 2.446, 23.691], [6.185, 9.009, 23.706], [8.362, 1.5, 25.749], [8.338, 8.041, 25.613], [4.008, 1.503, 25.757], [4.05, 8.05, 25.601], [1.828, 12.5, 25.587], [1.811, 5.909, 25.466], [6.19, 12.513, 25.631], [6.183, 5.938, 25.594]]}}, {"contact_face": "(10-10)", "contact_strains_percent": [-0.2, -5.5], "area_angstrom2": 76.0, "formula": "Al16Er23Ga16Sb37Si27", "electron_barrier_eV": 0.31, "hole_barrier_eV": 0.53, "interface_energy_J_per_m2": 0.08, "rough_electron_barriers_at_the_semiconductors_upper_and_lower_faces_from_the_field_in_its_middle_eV": [0.5, 0.12], "k_mesh": [4, 2, 1], "largest_force_eV_per_angstrom": 0.046, "relaxation_settled": true, "thickest_mixed_layer_angstrom": 0.0, "contact_atoms": 50, "contact_atoms_over_3.6_angstrom_from_the_semiconductors": 39, "structure_from_the_learned_potential": {"lattice_angstrom": [[4.358, 4.358, 0.0], [-8.716, 8.716, 0.0], [0.102, -2.118, 40.095]], "species": ["Er", "Er", "Er", "Si", "Si", "Si", "Si", "Si", "Si", "Er", "Er", "Er", "Er", "Er", "Sb", "Sb", "Sb", "Sb", "Al", "Al", "Al", "Al", "Sb", "Sb", "Sb", "Sb", "Ga", "Ga", "Ga", "Ga", "Sb", "Sb", "Sb", "Sb", "Al", "Al", "Al", "Al", "Sb", "Sb", "Sb", "Sb", "Ga", "Ga", "Ga", "Ga", "Sb", "Sb", "Sb", "Sb", "Al", "Al", "Al", "Al", "Sb", "Sb", "Sb", "Sb", "Ga", "Ga", "Ga", "Ga", "Sb", "Sb", "Sb", "Sb", "Al", "Al", "Al", "Al", "Sb", "Sb", "Sb", "Sb", "Ga", "Ga", "Ga", "Ga", "Sb", "Sb", "Sb", "Sb", "Sb", "Er", "Er", "Er", "Si", "Si", "Si", "Si", "Si", "Si", "Er", "Er", "Er", "Er", "Er", "Er", "Si", "Si", "Si", "Si", "Si", "Si", "Er", "Er", "Er", "Si", "Si", "Si", "Si", "Si", "Si", "Si", "Si", "Si", "Er", "Er", "Er"], "cartesian_positions_angstrom": [[-5.221, 7.254, -16.516], [0.68, 1.357, -16.506], [-2.28, 4.3, -16.128], [-5.274, 10.031, -16.442], [-3.643, 11.636, -16.273], [-0.78, 8.836, -15.72], [2.259, 5.819, -15.705], [0.551, 4.119, -15.761], [-2.465, 7.117, -15.749], [-3.315, 9.516, -14.471], [3.011, 3.345, -14.471], [-0.103, 6.483, -13.942], [-4.267, 6.291, -13.343], [-0.294, 2.306, -13.35], [-6.516, 8.812, -12.925], [-2.231, 4.351, -12.433], [-1.967, 8.501, -12.08], [1.849, 4.563, -12.081], [-6.576, 6.658, -10.947], [-6.476, 10.817, -10.94], [-2.122, 6.375, -10.568], [-2.242, 2.332, -10.57], [-4.349, 10.909, -9.329], [0.078, 2.16, -9.28], [-4.434, 6.551, -9.272], [-0.002, 6.537, -9.032], [-0.029, 8.783, -7.644], [-4.347, 8.741, -7.719], [-0.01, -0.015, -7.712], [0.025, 4.287, -7.648], [-2.179, 8.716, -6.152], [-6.537, 8.716, -6.152], [2.179, 4.358, -6.152], [-2.179, 4.358, -6.152], [-2.179, 6.537, -4.608], [-2.179, 10.896, -4.608], [2.179, 2.179, -4.608], [2.179, 6.537, -4.608], [0.0, 6.537, -3.064], [-4.358, 6.537, -3.064], [-4.358, 10.896, -3.064], [0.0, 2.179, -3.064], [0.0, 8.716, -1.532], [-4.358, 8.716, -1.532], [0.0, 0.0, -1.532], [0.0, 4.358, -1.532], [-2.179, 8.716, 0.0], [-6.537, 8.716, 0.0], [2.179, 4.358, 0.0], [-2.179, 4.358, 0.0], [-2.179, 6.537, 1.544], [-2.179, 10.896, 1.544], [2.179, 2.179, 1.544], [2.179, 6.537, 1.544], [0.0, 6.537, 3.088], [-4.358, 6.537, 3.088], [-4.358, 10.896, 3.088], [0.0, 2.179, 3.088], [0.0, 8.716, 4.62], [-4.358, 8.716, 4.62], [0.0, 0.0, 4.62], [0.0, 4.358, 4.62], [-2.179, 8.716, 6.152], [-6.537, 8.716, 6.152], [2.179, 4.358, 6.152], [-2.179, 4.358, 6.152], [-2.244, 6.558, 7.692], [-2.181, 10.895, 7.692], [2.24, 2.157, 7.69], [2.176, 6.536, 7.695], [0.041, 2.066, 9.2], [-0.046, 6.646, 9.204], [-4.322, 10.646, 9.265], [-4.4, 6.788, 9.266], [0.002, 4.352, 10.538], [-4.221, 12.859, 10.644], [-4.491, 4.572, 10.642], [-4.364, 8.72, 11.37], [2.194, 3.979, 11.963], [-2.194, 4.725, 11.96], [-1.32, 9.688, 12.956], [-7.404, 7.724, 12.958], [2.154, 6.535, 13.249], [-5.73, 10.241, 14.017], [-3.01, 7.176, 14.024], [-0.014, 4.345, 14.15], [-3.542, 9.535, 15.808], [-0.671, 6.638, 15.834], [2.302, 3.731, 15.85], [0.682, 2.094, 15.933], [-5.153, 7.911, 15.936], [-2.286, 4.997, 15.947], [-7.952, 8.012, 16.164], [-5.09, 5.089, 16.166], [-2.158, 2.193, 16.274], [-2.886, 7.269, 17.87], [-5.792, 10.192, 17.865], [0.022, 4.378, 17.857], [-0.033, 7.2, 18.089], [-2.932, 10.142, 18.042], [2.857, 4.337, 18.102], [-2.759, 4.475, 18.298], [-5.671, 7.398, 18.313], [0.139, 1.605, 18.292], [-0.744, 9.316, 19.947], [-3.749, 12.335, 19.949], [2.133, 6.489, 20.063], [-1.062, 6.104, 20.01], [-4.028, 9.043, 19.888], [1.756, 3.294, 20.007], [-2.767, 4.451, 21.903], [-5.638, 7.435, 21.338], [0.102, 1.591, 21.9], [-0.032, 7.176, 21.998], [-2.912, 10.161, 21.677], [2.824, 4.329, 21.998], [-2.879, 7.267, 21.958], [-5.799, 10.198, 21.956], [0.012, 4.366, 22.268]]}, "structure_relaxed_in_r2scan": {"lattice_angstrom": [[4.358, 4.358, 0.0], [-8.716, 8.716, 0.0], [0.119, -2.073, 39.875]], "species": ["Er", "Er", "Er", "Si", "Si", "Si", "Si", "Si", "Si", "Er", "Er", "Er", "Er", "Er", "Sb", "Sb", "Sb", "Sb", "Al", "Al", "Al", "Al", "Sb", "Sb", "Sb", "Sb", "Ga", "Ga", "Ga", "Ga", "Sb", "Sb", "Sb", "Sb", "Al", "Al", "Al", "Al", "Sb", "Sb", "Sb", "Sb", "Ga", "Ga", "Ga", "Ga", "Sb", "Sb", "Sb", "Sb", "Al", "Al", "Al", "Al", "Sb", "Sb", "Sb", "Sb", "Ga", "Ga", "Ga", "Ga", "Sb", "Sb", "Sb", "Sb", "Al", "Al", "Al", "Al", "Sb", "Sb", "Sb", "Sb", "Ga", "Ga", "Ga", "Ga", "Sb", "Sb", "Sb", "Sb", "Sb", "Er", "Er", "Er", "Si", "Si", "Si", "Si", "Si", "Si", "Er", "Er", "Er", "Er", "Er", "Er", "Si", "Si", "Si", "Si", "Si", "Si", "Er", "Er", "Er", "Si", "Si", "Si", "Si", "Si", "Si", "Si", "Si", "Si", "Er", "Er", "Er"], "cartesian_positions_angstrom": [[-5.248, 7.219, -16.478], [0.674, 1.322, -16.452], [-2.292, 4.27, -16.182], [-5.296, 9.982, -16.345], [-3.663, 11.606, -16.12], [-0.803, 8.791, -15.72], [2.235, 5.792, -15.681], [0.535, 4.102, -15.786], [-2.478, 7.065, -15.749], [-3.334, 9.436, -14.455], [2.938, 3.292, -14.428], [-0.122, 6.439, -14.001], [-4.306, 6.272, -13.372], [-0.318, 2.279, -13.387], [-6.488, 8.921, -13.002], [-2.237, 4.354, -12.457], [-1.965, 8.485, -12.092], [1.83, 4.579, -12.08], [-6.542, 6.692, -10.974], [-6.493, 10.829, -10.943], [-2.127, 6.368, -10.579], [-2.24, 2.348, -10.582], [-4.335, 10.917, -9.344], [0.072, 2.174, -9.269], [-4.424, 6.553, -9.259], [-0.002, 6.547, -9.042], [-0.029, 8.784, -7.644], [-4.341, 8.751, -7.728], [-0.011, -0.015, -7.721], [0.026, 4.3, -7.65], [-2.179, 8.716, -6.152], [-6.537, 8.716, -6.152], [2.179, 4.358, -6.152], [-2.179, 4.358, -6.152], [-2.179, 6.537, -4.608], [-2.179, 10.896, -4.608], [2.179, 2.179, -4.608], [2.179, 6.537, -4.608], [0.0, 6.537, -3.064], [-4.358, 6.537, -3.064], [-4.358, 10.896, -3.064], [0.0, 2.179, -3.064], [0.0, 8.716, -1.532], [-4.358, 8.716, -1.532], [0.0, 0.0, -1.532], [0.0, 4.358, -1.532], [-2.179, 8.716, 0.0], [-6.537, 8.716, 0.0], [2.179, 4.358, 0.0], [-2.179, 4.358, 0.0], [-2.179, 6.537, 1.544], [-2.179, 10.896, 1.544], [2.179, 2.179, 1.544], [2.179, 6.537, 1.544], [0.0, 6.537, 3.088], [-4.358, 6.537, 3.088], [-4.358, 10.896, 3.088], [0.0, 2.179, 3.088], [0.0, 8.716, 4.62], [-4.358, 8.716, 4.62], [0.0, 0.0, 4.62], [0.0, 4.358, 4.62], [-2.179, 8.716, 6.152], [-6.537, 8.716, 6.152], [2.179, 4.358, 6.152], [-2.179, 4.358, 6.152], [-2.228, 6.555, 7.708], [-2.181, 10.896, 7.701], [2.217, 2.16, 7.707], [2.173, 6.536, 7.708], [0.024, 2.066, 9.239], [-0.037, 6.637, 9.242], [-4.33, 10.634, 9.265], [-4.395, 6.798, 9.272], [-0.005, 4.349, 10.605], [-4.245, 12.838, 10.678], [-4.484, 4.586, 10.669], [-4.367, 8.726, 11.39], [2.185, 3.952, 12.019], [-2.207, 4.712, 12.02], [-1.341, 9.67, 13.0], [-7.393, 7.722, 13.001], [2.148, 6.513, 13.337], [-5.74, 10.245, 14.088], [-3.029, 7.156, 14.092], [-0.033, 4.33, 14.2], [-3.563, 9.535, 15.834], [-0.679, 6.635, 15.839], [2.292, 3.749, 15.859], [0.677, 2.089, 15.956], [-5.155, 7.89, 15.961], [-2.291, 4.978, 15.985], [-7.957, 8.015, 16.194], [-5.089, 5.091, 16.196], [-2.148, 2.205, 16.354], [-2.885, 7.277, 17.841], [-5.788, 10.2, 17.834], [0.027, 4.386, 17.839], [-0.032, 7.232, 18.052], [-2.922, 10.158, 18.021], [2.892, 4.347, 18.058], [-2.762, 4.492, 18.34], [-5.658, 7.416, 18.343], [0.155, 1.611, 18.336], [-0.789, 9.31, 19.888], [-3.759, 12.301, 19.886], [2.091, 6.448, 19.971], [-1.027, 6.179, 19.941], [-4.001, 9.086, 19.838], [1.845, 3.36, 19.945], [-2.767, 4.474, 21.646], [-5.634, 7.453, 21.2], [0.118, 1.603, 21.619], [-0.022, 7.202, 21.863], [-2.911, 10.18, 21.605], [2.852, 4.348, 21.877], [-2.885, 7.283, 21.875], [-5.796, 10.203, 21.882], [0.013, 4.375, 22.092]]}}], "notes_on_the_results": {"notes": ["in cells 1 and 2 the two interfaces together are rich in the semiconductor's anions, as the search could choose among a face's endings and add atoms; a real contact with fewer to draw on could have another barrier", "at electron barriers under 0.15 eV the Fermi level is inside r²SCAN's own conduction band, whose electrons may hold the barrier up", "in 1 of its 2 cells the two crystals have mixed, so the interface isn't abrupt: the barrier there is that of the mixed layer found, and not of the contact's own crystal and face, and the interface energy includes the heat of that reaction, as far as this thin cell and short search let it go", "the search could add or remove atoms at the chemical potentials given, as if from a reservoir, and the interface energy includes what that gained; had the two crystals been their only source, with pure elements left over or the alloy's proportions shifted, the same cells would give 1.00 J/m², or less if those elements reacted in turn", "along (001) this ordered alloy is a stack of pure planes, and the search tried only three of each face's four endings, so which parent compound's layer meets the contact, and a surplus of up to a plane, may come from that limit or from only a slight preference"]}, "run_times": ["structure search with the learned potential PET-MAD, 2 runs (119 to 196 atoms): 446 to 700 s each on 16 vCPUs (Intel Xeon).", "r²SCAN relaxation in our DFT code (196 atoms): 1,094 s on 60 vCPUs (Intel Xeon).", "r²SCAN single point in our DFT code (196 atoms): 1,980 s on 60 vCPUs (Intel Xeon).", "r²SCAN relaxation in our DFT code (119 atoms): 158 s on 16 vCPUs (AMD EPYC).", "r²SCAN single point in our DFT code (119 atoms): 89 s on 16 vCPUs (AMD EPYC)."]}